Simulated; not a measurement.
{"formula": "Y3Sn5Bi2", "space_group": "Cmmm", "property": "plasma frequency and Fermi velocity", "method": {"name": "r²SCAN+rVV10", "program": "The DFT code and BoltzTraP2 26.3.1", "known_error": "In our tests on 28 metals, its plasma frequencies missed the measured ones by 13% in the median and were mostly too high, most of all in the magnets Fe and FeSn, at 1.7 and 2.6 times the measured."}, "notes": ["BoltzTraP2 interpolated the bands from 6380 irreducible k-points. The sums over the Fermi surface are at 300 K, without spin–orbit coupling. The plasma frequency is Drude's, unscreened. All electrons are taken to have one mean free path λ, which isn't calculated. Correlations that make electrons heavier are left out."], "values": {"plasma_frequency_eV": 4.27, "rms_fermi_velocity_1e5_m_per_s": 6.58, "resistivity_times_mean_free_path_1e-16_ohm_m2": 20.0, "lowest_plasma_frequency_eV": 2.74, "highest_plasma_frequency_eV": 5.3, "resistivity_times_mean_free_path_along_best_axis_1e-16_ohm_m2": 14.0, "resistivity_times_mean_free_path_along_worst_axis_1e-16_ohm_m2": 38.2}, "structure": {"cell": {"a": 4.51, "b": 26.734, "c": 4.456}, "sites": [["Y", "2a", 0, 0, 0], ["Y", "4j", 0, 0.3107, 0.5], ["Sn", "2c", 0.5, 0, 0.5], ["Sn", "4i", 0, 0.2129, 0], ["Sn", "4i", 0, 0.4036, 0], ["Bi", "4j", 0, 0.0961, 0.5]], "relaxed_in": "r²SCAN+rVV10", "starting_structure": "a calculated one, made by putting other elements into a structure from the Materials Project or the Crystallography Open Database and relaxing it with the learned potential PET-OMat"}, "ground_state": {"method": "r²SCAN+rVV10", "program": "dft", "energy_above_hull_meV_per_atom": 93, "magnetic_order": "none"}, "notes_on_the_results": {"notes": ["The plasma frequency is 5.30 eV along a, 4.36 along c and 2.74 along b, with a root mean square of 4.27. On their own k-mesh, these sums have 0.43 states per eV and atom at the Fermi level.", "The resistivity times λ is 14.0 × 10⁻¹⁶ Ω m² along a, 19.2 along c and 38.2 along b, with a harmonic mean of 20.0."]}, "run_times": {"this_property": ["r²SCAN+rVV10 single point with band energies, 14 runs (10 atoms, 168 k-points): from 7 s (bands at 68 k-points) to 76 s (bands at 2,127 k-points) on 16 vCPUs, summing to 7.2 min.", "BoltzTraP2, band interpolation and Boltzmann transport, 5 runs (10 atoms): from 3 s (6 bands, 68 irreducible k-points) to 40 s (7 bands, 2,498 irreducible k-points) on 4 vCPUs (AMD EPYC), summing to 62 s.", "BoltzTraP2, band interpolation and Boltzmann transport (10 atoms, 7 bands, 6,380 irreducible k-points): 2.1 min on 32 vCPUs (AMD EPYC).", "Together these used 3.1 vCPU-hours."]}}